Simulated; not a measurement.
{"formula": "GeS2", "space_group": "I-42d", "property": "point defect", "of": {"defect": "N on S's site"}, "method": {"name": "HSE06 supercell at one k-point, with the atoms held where r²SCAN left them after a search in PBEsol, and corrected for its size", "program": "VASP 6.6.1, with our DFT code for the band gap and the permittivities, and pydefect 0.10.1 for the correction", "known_error": "Only two deep acceptors' levels were checked, which were 0.06 and 0.13 eV deeper than measured."}, "notes": ["Charges from +3 to −1 were calculated, in a supercell of 48 atoms whose images lie 11.4 Å apart. There, at one mean-value k-point, away from Γ, VASP relaxed 17 defect structures with PBEsol, and then, with r²SCAN, the best at each charge that the defect held. A relaxation stops, often at its first step in the second functional, once it is predicted to gain under 4 meV more in the first or 8 meV in the second, and that gain is counted. One that runs out of steps may have up to 50 meV left. The size correction (after Kumagai and Oba) uses a static permittivity of 7.5 to 9.0 by axis.", "Only the nearest neighbours are listed, so longer bonds may be left out.", "The remaining notes are on the crystal's structure and ground state.", "The measured crystal that matches it was made under high pressure, and may be only metastable at normal pressure.", "A real form can lie above another if it is made at high pressure or temperature. DFT can also misrank two forms, as r²SCAN puts rutile above anatase, and hcp Co above bcc.", "The gap in r²SCAN is typically 20 to 30% too narrow, by our tests."], "caution": "Some of these results are doubtful; see the notes after them.", "values": {"host_band_gap_eV": 3.7, "stable_charges": null, "transition_levels": [{"charges": "+3/0", "above_valence_band_eV": null, "below_conduction_band_eV": null}, {"charges": "0/-1", "above_valence_band_eV": 1.25, "below_conduction_band_eV": 2.45}]}, "structure": {"cell": {"a": 5.676, "c": 9.018}, "sites": [["Ge", "4a", 0, 0, 0], ["S", "8d", 0.2283, 0.25, 0.125]], "relaxed_in": "r²SCAN", "starting_structure": "a measured one from the Crystallography Open Database"}, "ground_state": {"method": "r²SCAN", "program": "our DFT code", "energy_above_hull_meV_per_atom": 7, "magnetic_order": "none"}, "notes_on_the_results": {"notes": ["VASP then ran HSE06 on five of the defect's structures and on the perfect cell, with the atoms held. Those are the states that were stable in r²SCAN or might become so, and the hybrid hasn't tested any other charge. The valence-band top is the perfect cell's highest level, moved by r²SCAN's step from its k-point to the true top, and the gap of 3.7 eV is HSE06's by our DFT code.", "The study in r²SCAN has these doubts. The closed shell at a charge of +1 came out unstable beside a stable open one, from whose structure it wasn't started. So a lower form or spin of it may have been missed, and its energy and levels aren't settled. The hybrid ran only on its structures, so a level beside a charge of +1 isn't settled here either.", "As the Fermi level rises through the gap, the defect's charge seems to go from +3 to 0, then −1. (+3/0) isn't settled, and came out 0.47 eV above the valence-band top and 3.23 eV below the conduction-band bottom. It takes more than one electron at once (negative U), and there the charge +2 lies 0.43 eV higher and +1 lies 0.22 eV higher. (0/−1) lies 1.25 eV above the valence-band top and 2.45 eV below the conduction-band bottom.", "Counting from the valence-band top, the study from r²SCAN's energies, in the same gap, has (+3/0) at 0.40 eV; (0/−1) at 1.22 eV. Not all of that study's levels are settled.", "At a charge of −1, it has 2 Ge at 1.79 Å, where S had 2 Ge at 2.23 Å, and lies 0.3 Å off the site. At a charge of 0, with one unpaired electron and 81% of the atoms' spin on one N, it has 2 Ge at 1.86 Å, where S had 2 Ge at 2.23 Å, and lies 0.6 Å off the site. At a charge of +3, it has 1 S at 1.61 Å and 2 Ge at 1.91 to 1.97 Å, where S had 2 Ge at 2.23 Å, and lies 0.8 Å off the site, and one S atom has moved 3.1 Å towards the defect's site.", "HSE06 often makes so wide a gap too narrow, by a few tenths of an eV or, in the widest, by over 2 eV, so levels may lie further from one edge or both than is given, and one just inside the true gap may be missed.", "The remaining notes are on the crystal's structure and ground state.", "Its volume ends 6% larger than in the measured structure from which it began, which is beyond the usual error.", "The crystal lies 7 meV per atom above another structure of this formula, a measured one (COD 2106673) in space group P2_1/c, whose strongest bonds, judged by their lengths, form layers."]}, "run_times": {"this_property": ["Our DFT code, r²SCAN single point (6 atoms, 75 k-points): 5 s on 4 vCPUs (AMD EPYC).", "Our DFT code, HSE06 single point with band energies (6 atoms, 75 k-points, bands at 7 k-points): 40 s on 16 vCPUs (AMD EPYC).", "Our DFT code, r²SCAN single point with band energies (6 atoms, 5×5×5 k-mesh, bands at 4 k-points): 6 s on 4 vCPUs (AMD EPYC).", "Our DFT code, r²SCAN DFPT Γ-point phonons, permittivity and Born charges with their ground state (6 atoms, 75 k-points, further k-points of its own for the field's response): 14 s on 16 vCPUs (AMD EPYC).", "pydefect, finite-size charge corrections, 22 runs: 1 to 3 s each on 4 vCPUs (AMD EPYC), summing to 47 s.", "Its runs, timed or not, include those on the perfect crystal, and the semilocal search for the defect's structures."]}}